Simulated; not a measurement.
{"formula": "Y2ScZn", "space_group": "Imm2", "property": "optical response and colour of a metal", "method": {"name": "r²SCAN", "program": "dft", "known_error": "In our tests on 21 metals, its reflectance near 633 nm missed the measured one by 4 percentage points in the median, but by 19 to 28 in copper, TiN and AuAl₂, and in an earlier test by 38 in VN."}, "notes": ["The spectrum is that of independent particles, without local fields or spin–orbit coupling. The free electrons' damping isn't calculated, but taken as 0.1 eV. The transitions between bands are smeared by 0.1 eV, and their lifetimes, which would smooth peaks and dips, are left out.", "A reflectance is a flat surface's at normal incidence, and the colour is that of its mirror reflection in daylight. They and ε are means over polarisations. The film is free-standing and has that mean ε, and the sunlight is AM1.5G. The sphere is far smaller than the wavelength, and a value for a range is a mean over photon energy. The dip is the lowest clear local minimum from 390 to 750 nm, and its place is only rough.", "The lowest plasmon is taken as the first energy at which ε₁ rises through zero with an ε₂ under 2, or under 5 if that zero is sharp. The strongest peak of energy loss can lie far higher. Over 8 eV ε₁ often grazes zero, so the plasmon can be many eV wide, and another zero could have counted. Its energy hasn't been tested against measurement."], "values": {"unscreened_plasma_energy_of_free_electrons_eV": 2.39, "least_unscreened_plasma_energy_over_polarisations_eV": 1.67, "polarisation_of_plasmon_and_onset": "along a", "lowest_plasmon_eV": 12.61, "interband_onset_eV": null, "reflectance_percent": {"450 nm": 53, "550 nm": 50, "633 nm": 49, "650 nm": 50}, "permittivity_at_633_nm": {"ε1": 0.72, "ε2": 16}, "dip_in_reflectance": {"wavelength_nm": 620, "reflectance_percent": 48}, "interband_ε2": {"0.5 eV": 68, "0.75 eV": 48, "1 eV": 31, "1.25 eV": 20, "1.5 eV": 18, "2 eV": 16, "3 eV": 9.7, "5 eV": 5.3}, "colour_CIELAB": {"L*": 76, "a*": -1, "b*": -2, "C*": 2}, "sunlight_absorbed_by_an_opaque_piece_percent": 44, "daylight_through_a_10_nm_film_percent": 28, "width_of_hyperbolic_range_eV": 0.0, "absorption_of_a_small_sphere_in_water_um2_per_um3": {"400 to 700 nm": 20, "700 to 1350 nm": 7.1}, "mean_interband_ε2_from_800_to_2500_nm": 35}, "structure": {"cell": {"a": 3.604, "b": 5.133, "c": 11.134}, "sites": [["Y", "2a", 0, 0, 0], ["Y", "2b", 0, 0.5, 0.2137], ["Sc", "2a", 0, 0, 0.4209], ["Zn", "2b", 0, 0.5, 0.7269]], "relaxed_in": "r²SCAN", "starting_structure": "a calculated one from the Alexandria database"}, "ground_state": {"method": "r²SCAN", "program": "dft", "energy_above_hull_meV_per_atom": 46, "magnetic_order": "none"}, "notes_on_the_results": {"notes": ["The free electrons' plasma energy is 2.39 eV (3.1 along a, 2.2 along b and 1.7 along c). The plasmon is given for light polarised along a, where the crystal conducts best. That polarisation's ε₁ first rises through zero at 1.62 eV, but with an ε₂ of 16 that is too damped to count as a plasmon. The lowest zero that is sharp, or has little loss, is the plasmon at 12.61 eV. By axis, the lowest plasmons are: none under 8 eV (a zero at 1.62 eV is too damped) along a, none under 8 eV (a zero at 0.21 eV is too damped) along b and 7.09 eV (a zero at 1.98 eV is too damped) along c.", "For light polarised along a, the ε₂ of the transitions between bands is already over 1 at 0.3 eV, the lowest energy that is looked at, so no onset is given. A clear window, in which it stays under 1 just above the plasmon, is looked for only where the plasmon lies under 5 eV.", "At 633 nm, by axis, ε is −0.71 + 17i along a, 3.5 + 21i along b and −0.69 + 9.2i along c. Depending on the polarisation, it reflects 52% along a, 52% along b and 42% along c, a contrast of 9 points by the unrounded values.", "The absorption of a small sphere of it in water has no strong, clear peak between 0.5 and 5 eV, but rises to 89 μm² per μm³ by 5 eV. The sphere's plasmon needs ε₁ near −3.5 and a small ε₂.", "From 1.40 eV to 2.48 eV, ε₁ is negative for one polarisation and positive for another, and that is the widest of several such stretches. But to count as hyperbolic it has to be larger in size than ε₂ in both, and no such range is 0.05 eV wide. Within that stretch it comes nearest at 1.76 eV, where ε is 1.2 + 17i along a, 4.3 + 19i along b and −5.0 + 12i along c."]}, "run_times": {"this_property": ["r²SCAN single point with independent-particle optics (4 atoms, 560 k-points, 140-point k-mesh for the optics, 68 bands, k·p interpolation between the k-points): 42 s on 4 vCPUs (AMD EPYC)."]}}